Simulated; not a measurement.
{"formula": "Cu2MoSe4", "space_group": "P-42m", "property": "self-trapping of a carrier as a small polaron", "of": {"carrier": "hole"}, "method": {"name": "r²SCAN+rVV10 supercell at one k-point, searched from several distortions in PBEsol, with the carrier's self-interaction avoided by taking its energy from an orbital of the distorted, neutral cell and its forces from a run with a twentieth of it", "program": "VASP 6.6.1, with our DFT code for the permittivities", "known_error": "In 34 cases in oxides and halides, of which only three were free holes, it agreed with measurement on whether a carrier traps itself."}, "notes": ["A starting distortion around a single atom was calculated for Se and Cu, and for no other element.", "The remaining notes are on the crystal's structure and ground state.", "r²SCAN+rVV10 puts Cu's and Ag's filled d levels too high, so such a compound's gap is typically 0.6 to 1.1 eV too narrow, and can close."], "structure": {"cell": {"a": 5.497, "c": 5.48}, "sites": [["Cu", "2e", 0.5, 0, 0], ["Mo", "1a", 0, 0, 0], ["Se", "4n", 0.2441, 0.2441, 0.2566]], "relaxed_in": "r²SCAN+rVV10", "starting_structure": "a calculated one from the Alexandria database"}, "values": {"trapping_energy_eV": 0.0}, "ground_state": {"method": "r²SCAN+rVV10", "program": "our DFT code", "energy_above_hull_meV_per_atom": 45, "magnetic_order": "none"}, "notes_on_the_results": {"notes": ["The supercell has 56 atoms, and its images lie 11.0 Å apart. In that cell, at one mean-value k-point, away from Γ, VASP relaxed four starting distortions with PBEsol, in which none bound the hole, and then the likeliest of them with r²SCAN+rVV10. In r²SCAN+rVV10, at that k-point, the undistorted cell's highest filled orbital is 55% on Se and 45% on Cu, counting only what lies within spheres about the atoms.", "No self-trapped hole was found. From the likeliest starting structure it spread too far to count as localised in both functionals, even when the forces that it exerts on the atoms were artificially increased. So the trapping energy is given as 0. A large polaron, wider than the cell, isn't ruled out.", "The remaining notes are on the crystal's structure and ground state.", "Another structure of this formula, one built by analogy with a form of Cu₂WSe₄, in space group I-42m, lies 8 meV per atom below the crystal."]}, "run_times": {"this_property": ["Our DFT code, r²SCAN single point, 2 runs (7 atoms): 7 s (54 k-points) and 14 s (250 k-points) on 4 vCPUs (AMD EPYC).", "Our DFT code, r²SCAN single point with band energies, 3 runs (7 atoms, 128 k-points): from 13 s (bands at 7 k-points) to 22 s (bands at 99 k-points) on 4 vCPUs (AMD EPYC), summing to 50 s.", "Our DFT code, r²SCAN DFPT Γ-point phonons, permittivity and Born charges with their ground state (7 atoms, 128 k-points, further k-points of its own for the field's response): 34 s on 16 vCPUs (AMD EPYC).", "pydefect, finite-size charge corrections: 3 s on 4 vCPUs (AMD EPYC)."]}}